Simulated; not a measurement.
{"formula": "Rb2Ag(SCN)3", "space_group": "P2_1/c", "property": "surface energy and band edges", "of": {"face": "(1 1 0)", "termination": "Rb, with N at 0.39 Å and N at 0.70 Å beneath it as cut"}, "method": {"name": "r²SCAN on a slab, with HSE06 for the band edges that are marked so", "program": "dft", "known_error": "In our tests on ten faces, ionisation energies were on average 0.4 eV off in HSE06 and 0.8 in r²SCAN, and up to 1.1 and 1.7 too low (MgO), and seven faces' affinities 0.3 and 0.4 eV off on average, and up to 0.9 and 1.2; the surface energy is untested."}, "notes": ["The band edges are the crystal's own, and leave out the face's states in the gap.", "The cut isn't flat, but goes round some atoms.", "The cut breaks 8.4 Rb–N (3.01 to 3.12 Å), 2.8 Rb–S (3.82 Å) and 1.4 Rb–C (3.35 Å) bonds per nm², besides 2.8 Rb–C (3.41 Å) contacts, for the two new faces together.", "The slab is bare and stoichiometric. A learned potential (PET-OMat) chose its cut and starting positions, from which r²SCAN relaxed it, with its middle held. A reconstruction may have been missed.", "The remaining notes are on the crystal's structure and ground state.", "r²SCAN puts Cu's and Ag's filled d levels too high, so such a compound's gap is typically 0.6 to 1.1 eV too narrow, and can close."], "structure": {"cell": {"a": 9.31, "b": 16, "c": 7.802, "beta": 107.76}, "sites": [["Rb", "4e", 0.1406, 0.0079, 0.3223], ["Rb", "4e", 0.3047, 0.1568, 0.956], ["Ag", "4e", 0.2607, 0.7422, 0.2719], ["C", "4e", 0.0135, 0.1883, 0.5721], ["C", "4e", 0.2479, 0.5486, 0.3785], ["C", "4e", 0.4397, 0.1515, 0.4925], ["N", "4e", 0.0702, 0.122, 0.5933], ["N", "4e", 0.1781, 0.5166, 0.463], ["N", "4e", 0.3498, 0.1622, 0.3512], ["S", "4e", 0.063, 0.7179, 0.4551], ["S", "4e", 0.3466, 0.5909, 0.259], ["S", "4e", 0.4379, 0.6354, 0.8082]], "relaxed_in": "r²SCAN", "starting_structure": "a calculated one from the Materials Project", "slab": {"atoms": 144, "thickness_A": 23.3, "surface_cell": {"a": 7.8, "b": 18.51, "gamma": 98.8}}}, "values": {"surface_energy_J_per_m2": 0.18, "ionisation_energy_eV": 5.12, "electron_affinity_eV": 1.58, "ionisation_energy_hse06_eV": 5.59, "electron_affinity_hse06_eV": 1.31, "gap_at_face_eV": 2.97, "filled_surface_states_above_valence_top_eV": 0.46, "empty_surface_states_below_conduction_bottom_eV": 0.12, "tensile_surface_stress_averaged_over_directions_N_per_m": 0.0, "outer_atoms_move_out_from_slab_middle_A": {"Rb": -0.3}}, "ground_state": {"method": "r²SCAN", "program": "dft", "energy_above_hull_meV_per_atom": 121, "magnetic_order": "none"}, "notes_on_the_results": {"notes": ["Another cut of this face gives 0.18 J/m²."]}, "run_times": {"this_property": ["The learned potential PET-OMat, first guess at the structure, which DFT may not use (48 atoms): 10 s on 4 vCPUs (Intel Xeon).", "The learned potential PET-OMat, screening and relaxations of candidate slabs, 5 runs: from 4.2 min (at most 128 atoms, 1 face) to 24 min (at most 128 atoms, 10 faces) on 16 vCPUs, summing to 56 min.", "r²SCAN relaxation in a fixed cell, 10 runs (cell with vacuum): from 44 s (48 atoms, 6 k-points, 5 steps) to 6.0 min (144 atoms, 3 k-points, 14 steps) on 16 vCPUs, summing to 22 min.", "r²SCAN single point, 18 runs: from 10 s (48 atoms, 4 k-points, cell with vacuum) to 3.1 min (144 atoms, 6 k-points, cell with vacuum) on 16 vCPUs, summing to 15 min.", "r²SCAN single point with band energies, 6 runs: from 14 s (48 atoms, 8 k-points, bands at 1 k-point) to 4.6 min (144 atoms, 6 k-points, bands at 12 k-points, cell with vacuum) on 16 vCPUs, summing to 15 min.", "r²SCAN single point with band energies (48 atoms, 6 k-points, bands at 1 k-point): 33 s on 4 vCPUs (Intel Xeon).", "HSE06 single point with band energies (48 atoms, 6 k-points, bands at 1 k-point): 24 s on 32 vCPUs (AMD EPYC).", "HSE06 single point, 5 runs (cell with vacuum): from 57 s (48 atoms, 4 k-points) to 8.4 min (96 atoms, 2 k-points) on 16 vCPUs, summing to 19 min.", "Together these used 34 vCPU-hours.", "These runs were for 5 cuts of its faces together."]}}